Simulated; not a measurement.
{"step": "CH3CH* → CH3C* + H*", "face": "HfN(100)", "about": "Part of a network of reactions for the thermal atomic layer deposition of HfN on itself. The slab was cut from the crystal at rev-vdW-DF2's lattice (a = 4.529 Å), and is 6.9 Å thick, with its lowest 50% of atoms held and Hf and N outermost. In rev-vdW-DF2 it had the lowest surface energy of 6 endings with the film's own formula, of 6 low-index faces that aren't polar, each in its smallest cell. In rev-vdW-DF2's tests of this slab with Cl, CO and an adatom, a finer k-mesh than the energies' moved an energy of adsorption by up to 0.02 eV (1.1%), a wider cell (where the site was the same) by 0.01 eV (0.6%), and more held layers by 0.07 eV (3.0%), where the percentages are of those energies' mean size. Its low work function can bring the program's warning of density in the vacuum, but 7.5 Å more vacuum moved the energies of NH₃, NH₂ and Br by at most 0.001 eV (0.1% of their binding). Vibrations are taken on a rigid slab, so by the reduced mass the stretch of a bond to one of its N, other than H's, can be a quarter or more too low.", "method": "Plane-wave PAW DFT in our DFT code. rev-vdW-DF2 made the structures and vibrations, from starts that learned potentials proposed, and r²SCAN+rVV10, optB88-vdW and RPBE are single points on those structures. optB88-vdW is close kin to rev-vdW-DF2, so their agreement shows little, and RPBE has no dispersion, so it binds large fragments too weakly. A star marks what is adsorbed. Each fragment is alone in its cell on a clean face, where a film that grows is crowded and rough. Energies are electronic, with no zero-point energy unless they say so. The slab is Hf40N40, with its lowest 40 atoms held, in a cell of 1.03 nm² by 25 Å, with a dipole correction. Its k-mesh is 2×2 shifted for structures and 3×3 for energies, which are extrapolated from a Gaussian smearing of 0.2 eV. Each energy had a search for lower electronic states. rev-vdW-DF2's also tested for a magnet, and the other methods have spin only where it found one. Wavenumbers are with the slab held still, so by the reduced mass the stretch of a bond to one of its atoms is too low, by up to about half where that atom is much the lighter. Reactants and products are each at their lowest found, and apart, from runs that aren't among those timed here. Atoms count as bonded within 1.22 times the sum of their covalent radii plus 0.1 Å, and hollows of different stacking aren't told apart.", "search": "The learned potential PET-MAD began 18 scans and 40 guesses with the bonds half made, and refined the lowest, which it also tried at 24 other places. Another learned potential climbed from 32 copies of the lowest tops. DFT tried 3 of the lowest paths, and a lower one may exist. Moves between sites and conformers are taken to be faster than the step. One calculator jumped between all these structures, which is the likely cause of any warning on its trajectory's energy.", "known_errors": ["Against 15 barriers of small molecules on Ru, Rh, Ir and NiAl, derived from measurements (three are those of functionals that match molecular beams, one of them RPBE), the mean absolute error was 0.41 eV (46% of the mean size) in rev-vdW-DF2, 0.50 (55%) in r²SCAN+rVV10, 0.35 (39%) in optB88-vdW and 0.16 (18%) in RPBE. On average rev-vdW-DF2 put the 7 from the gas 0.56 eV (77%) too low, the 5 splittings on the surface 0.29 eV (31%) too low and the 3 recombinations 0.28 eV (22%) too high. In rev-vdW-DF2, 29 differences between them of over 0.2 eV (0.87 on average) were 58% off, and 86% had the right sign. So rev-vdW-DF2 missed our pass mark (0.2 eV and 25%, with differences under 50% off and 85% right in sign). RPBE met it. Trends between faces are barely tested. No measured case had a halogen, a precursor or a large ligand, or was on Mo or a silicide.", "A random 162 steps were searched again on PET-MAD alone, about three times as hard and from another seed. In rev-vdW-DF2 its top was over 0.1 eV lower (about 14% of a typical barrier) in 24, and that much higher in 11. Only 10 of the lower ones were converged saddles that lead to the products, and those were at most 0.5 eV lower.", "As a test of the program alone, VASP made r²SCAN+rVV10 single points on the same structures for 1099 steps of smaller fragments without spin. Its barriers differed from our DFT code's by a mean 0.004 eV (0.6% of their mean size), and by at most 0.03."], "outcome": "The top is a saddle that was converged on DFT's forces, with a negative curvature along its mode. DFT relaxations from its two sides gave the structures before and after it. Those could stop at 0.05 eV/Å, so either may be a shelf and no true minimum.", "top_above_the_reactants_eV": {"rev-vdW-DF2": 1.3, "r²SCAN+rVV10": 1.51, "optB88-vdW": 1.44, "RPBE": 1.62, "range": "0.32 eV, 22% of their mean size (0.21 eV without RPBE)"}, "reaction_energy_eV": {"rev-vdW-DF2": 0.54, "r²SCAN+rVV10": 0.51, "optB88-vdW": 0.58, "RPBE": 0.72, "range": "0.21 eV, 36% of their mean size (0.07 eV without RPBE)", "signs": "agree"}, "rates": {"about": "By transition-state theory, at kT/h over the highest in free energy of the top and the two sides, with no tunnelling, diffusion or count of equivalent paths. Where two fragments meet, a constant is per site, and is to be multiplied by both coverages. The adsorbate's atoms vibrate harmonically on a rigid slab, with imaginary modes and those under 50 cm⁻¹ raised to that, which understates the entropy of what is loosely bound.", "°C": [200, 300, 400], "forward": {"rev-vdW-DF2_zero_point_change_to_the_top_eV": -0.1, "rev-vdW-DF2_prefactor_over_the_top_at_300_°C_per_s": "3.0e+12", "log10_rate_constant_per_s": {"rev-vdW-DF2": [-0.3, 2.0, 3.5], "r²SCAN+rVV10": [-2.5, 0.1, 2.0], "optB88-vdW": [-1.8, 0.7, 2.5], "RPBE": [-3.7, -0.8, 1.2], "range": [3.4, 2.8, 2.3], "range_without_RPBE": [2.2, 1.9, 1.5]}}, "backward": {"rev-vdW-DF2_zero_point_change_to_the_top_eV": 0.01, "rev-vdW-DF2_prefactor_over_the_top_at_300_°C_per_s": "3.9e+12", "log10_rate_constant_per_s": {"rev-vdW-DF2": [4.3, 5.8, 6.8], "r²SCAN+rVV10": [1.9, 3.8, 5.1], "optB88-vdW": [3.3, 4.9, 6.1], "RPBE": [2.9, 4.6, 5.8], "range": [2.4, 2.0, 1.7], "range_without_RPBE": [2.4, 2.0, 1.7]}}}, "in_rev-vdW-DF2": {"apart": {"CH3CH*": "C to 2 Hf", "CH3C*": "C to 2 Hf and 1 N", "H*": "H to 1 Hf"}, "along_the_path": {"before": {"eV_against_the_top_on_the_structures_mesh": -0.61, "parting_C1–H2_Å": 1.14, "bonded": "C to 2 Hf and 1 N; H to 1 Hf"}, "top": {"eV_against_the_top_on_the_structures_mesh": 0.0, "parting_C1–H2_Å": 1.73, "bonded": "C to 2 Hf and 1 N; H to 1 Hf"}, "after": {"eV_against_the_top_on_the_structures_mesh": -0.62, "parting_C1–H2_Å": 3.04, "bonded": "C to 3 Hf and 1 N; H to 1 Hf"}}, "at_the_top": {"bonds_to_the_slab_Å": {"C1–N(s)": [1.45], "C1–Hf(s)": [2.22, 2.5], "H2–Hf(s)": [1.94]}, "own_bonds_Å": {"C1–C3": 1.51, "C3–H4": 1.1, "C3–H5": 1.11, "C3–H6": 1.11}, "bader_charge_e": -0.59, "bader_charges_e": {"C1": -0.17, "H2": -0.38, "C3": 0.02, "H4": 0.02, "H5": -0.04, "H6": -0.05}, "work_function_eV": {"clean": 2.87, "with_it": 3.01}, "d_band_centre_of_the_bonded_atoms_when_clean_eV": 1.44, "largest_move_of_a_slab_atom_Å": 0.15, "wavenumbers_cm-1": "815i 139 166 244 336 425 591 641 977 1013 1099 1346 1382 1418 1529 2811 2849 2989", "structure_Å": "C1 0.00 0.00 1.29; H2 -1.27 1.03 1.87; C3 0.83 0.33 2.51; H4 0.28 0.08 3.42; H5 1.12 1.40 2.57; H6 1.77 -0.26 2.54; Hf(s) -0.64 -1.65 -0.05; Hf(s) -1.62 1.42 0.01; N(s) 0.50 0.52 0.03"}}, "run_times": ["a search for a fragment's poses with the learned potential PET-MAD (86 atoms): 145 s on 16 vCPUs (AMD EPYC).", "a search for a step's saddles with the learned potential PET-MAD (86 atoms): 501 s on 16 vCPUs (Intel Xeon).", "rev-vdW-DF2 search for a saddle and its ends in our DFT code, with the learned potential PET-MAD choosing the steps (86 atoms): 1,273 s on 16 vCPUs (AMD EPYC).", "rev-vdW-DF2 relaxation of a slab in our DFT code (80 atoms): 41 s on 16 vCPUs (AMD EPYC).", "rev-vdW-DF2 single point on a slab in our DFT code, with a search for lower electronic states, 3 runs (80 to 86 atoms): 50 to 641 s each on 16 vCPUs (AMD EPYC, Intel Xeon).", "r²SCAN+rVV10 single point on a slab in our DFT code, with a search for lower electronic states, 2 runs (80 to 86 atoms): 185 to 394 s each on 16 vCPUs (AMD EPYC, Intel Xeon).", "optB88-vdW single point on a slab in our DFT code, with a search for lower electronic states, 2 runs (80 to 86 atoms): 68 to 152 s each on 16 vCPUs (AMD EPYC, Intel Xeon).", "RPBE single point on a slab in our DFT code, with a search for lower electronic states, 2 runs (80 to 86 atoms): 60 to 67 s each on 16 vCPUs (AMD EPYC).", "searches for saddles and their ends with a learned potential, and not DFT (86 atoms): 33 s on one shared H100.", "rev-vdW-DF2 force constants of an adsorbate by finite differences in our DFT code (86 atoms): 2,501 s on 16 vCPUs (Intel Xeon)."]}